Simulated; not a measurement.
{"formula": "CsNpTaO6", "space_group": "Imma", "property": "relaxed structure and formation energy", "method": {"name": "r²SCAN+U (U = 1 eV on Np)", "program": "dft", "known_error": "On 18 oxides and halides of Np and Pu in our tests, each left out of the fit of its elements' energies, it missed measured formation enthalpies by 0.04 eV per atom on average, but, partly against estimated enthalpies, it put some halides 0.05 to 0.27 too low."}, "notes": ["A learned potential took the relaxation's first steps, and DFT finished it. No distortion of lower symmetry was looked for, except any that an order of spins or orbitals brings, so the crystal may be unstable against one.", "The values with spin–orbit coupling rest on a further run, with no atom moved and the spins started along c. All the others leave it out.", "The hull is built from a list of measured and predicted phases of these elements, in the same method. Most of those were relaxed by a learned potential and then loosely by DFT, which in a few left the potential's cell as it was.", "The energies of the metals with a U, and of O₂, F₂ and Cl₂, each have a shift that is fitted to measured formation enthalpies.", "A label such as O1 counts that element's sites, in the structure's order.", "The formation energy is relative to bcc Cs, Np's fitted energy, bcc Ta and O₂'s fitted energy.", "Our list of phases has no other structure of this formula, so none was compared.", "The moments on neptunium are the spins alone, without the orbital moment, which opposes the spin and is usually as large or larger. The real moments on neptunium, and their order, may be quite different, or they may vanish.", "Neptunium has no stable isotope, so this crystal is radioactive.", "Its gap is called direct or indirect in the zone of the magnetic cell, which is twice as large as the crystal's primitive cell and folds its bands.", "The formation energy isn't corrected for spin–orbit coupling.", "In our tests on NpO₂ and PuO₂, the gap in r²SCAN+U was 0.9 to 1.4 eV too narrow (against the measured gaps in McCleskey et al., J. Appl. Phys. 113, 013515, 2013).", "With spin–orbit coupling a gap in r²SCAN+U is usually too narrow, so it needn't be nearer the real one than the gap without.", "r²SCAN+U can choose the wrong magnetic order, or give one to a crystal that really has none."], "caution": "Some of these results are doubtful; see the notes after them.", "values": {"formation_energy_eV_per_atom": -2.969, "energy_above_hull_meV_per_atom": 0, "band_gap_eV": 2.35, "gap_is_direct": true, "least_direct_gap_eV": 2.35, "density_g_per_cm3": 6.93, "volume_Å3_per_atom": 17.22, "magnetic_order": "antiferromagnetic", "kind_of_order_is_decided_in_this_method": true, "net_moment_μB_per_formula_unit": 0.0, "band_gap_with_spin_orbit_eV": 1.94, "dimensions_of_bonding": 3, "is_polar": false, "nearest_neighbours_Å": {"Ta–O": 1.95, "Np–O": 2.04, "Cs–O": 3.32}, "neighbours": {"Cs": "12 O at 3.32 to 3.74 Å [6 more O at 3.98 to 3.99 Å]", "Np": "6 O (4 at 2.04 and 2 at 2.10 Å) [NpO₆ octahedron]", "Ta": "6 O (2 at 1.95 and 4 at 1.99 Å) [TaO₆ octahedron]", "O1": "2 Ta at 1.95 Å (144° apart) and 1 Cs at 3.32 Å", "O2": "2 Np at 2.10 Å (136° apart) and 3 Cs (1 at 3.33 and 2 at 3.74 Å)", "O3": "1 Ta at 1.99 Å, 1 Np at 2.04 Å and 2 Cs at 3.36 and 3.72 Å"}, "shortest_distances_of_other_pairs_Å": {"Ta–Ta": 3.72, "Np–Ta": 3.8, "Np–Np": 3.89}, "lowest_mixture_of_other_formulas": [{"formula": "Cs2Np2O7", "space_group": "C2/m", "share_of_atoms": 0.425, "formation_energy_eV_per_atom": -2.774, "structure_is_by_analogy": true}, {"formula": "NpTa3O10", "space_group": "Fddd", "share_of_atoms": 0.271, "formation_energy_eV_per_atom": -3.246, "structure_is_by_analogy": true}, {"formula": "Cs4Ta11O30", "space_group": "R-3m", "share_of_atoms": 0.217, "formation_energy_eV_per_atom": -3.101, "structure_is_by_analogy": true}, {"formula": "CsNpO4", "space_group": "P2_1/c", "share_of_atoms": 0.087, "formation_energy_eV_per_atom": -2.544, "structure_is_by_analogy": true}], "energy_above_that_mixture_meV_per_atom": -16}, "structure": {"cell": {"a": 7.435, "b": 7.787, "c": 10.706}, "sites": [["Cs", "4e", 0, 0.25, 0.6157], ["Np", "4a", 0, 0, 0], ["Ta", "4c", 0.25, 0.25, 0.25], ["O", "4e", 0, 0.25, 0.3059], ["O", "4e", 0, 0.25, 0.9265], ["O", "16j", 0.1942, 0.0674, 0.1253]], "relaxed_in": "r²SCAN+U (U = 1 eV on Np)", "before_relaxation": {"source": "a calculated one from the Alexandria database", "space_group": "Imma", "cell": {"a": 7.504, "b": 7.853, "c": 10.82}, "sites": [["Cs", "4e", 0, 0.25, 0.6176], ["Np", "4a", 0, 0, 0], ["Ta", "4c", 0.25, 0.25, 0.25], ["O", "4e", 0, 0.25, 0.306], ["O", "4e", 0, 0.25, 0.9278], ["O", "16j", 0.1929, 0.0674, 0.1256]]}}, "notes_on_the_results": {"notes": ["Through its 6 O, Np shares corners with 2 Np (Np–O–Np 136°) and 4 Ta. Through its 6 O, Ta shares corners with 4 Np and 2 Ta (Ta–O–Ta 144°). That count leaves out Cs.", "The relaxed crystal is itself among the listed phases, one from Alexandria.", "Occupations of the f shells' natural orbitals, out of 1 for each spin, with U = 1 eV on Np: Np, majority 1.00, 0.38, 0.36, 0.32, 0.14 × 2, 0.13 and minority 0.28, 0.26, 0.22, 0.13 × 2, 0.12, 0.00. These 5f orbitals are found without spin–orbit coupling, which would mix them, so the real states are combinations of them.", "The electrons with a U may settle in several states, and this is the lowest that a search found in this cell.", "Its band edges weren't searched for again with spin–orbit coupling, so its gap with that may be too wide."]}, "run_times": {"relaxation_and_ground_state": ["The learned potential PET-OMat, first guess at the structure, which DFT may not use (18 atoms): 12 s on 4 vCPUs (AMD EPYC).", "r²SCAN+U single point, 10 runs: from 30 s (18 atoms, 3×3×3 k-mesh, light settings) to 74 s (36 atoms, 16 k-points, spin-polarised, light settings) on 4 vCPUs (Intel Xeon), summing to 8.4 min.", "r²SCAN+U single point, 8 runs (spin-polarised): from 13 s (36 atoms, 16 k-points, light settings) to 65 s (36 atoms, 64 k-points) on 16 vCPUs, summing to 4.3 min.", "r²SCAN+U search for the lowest filling of the orbitals, 2 runs (spin-polarised, light settings): 35 s (36 atoms, 4 k-points) and 5.0 min (18 atoms, 2×2×2 k-mesh) on 4 vCPUs (Intel Xeon).", "r²SCAN+U relaxation (18 atoms, 3×3×3 k-mesh, spin-polarised, 5 steps): 73 s on 16 vCPUs (Intel Xeon).", "r²SCAN+U single point with band energies, 3 runs (36 atoms, spin-polarised): from 38 s (64 k-points, bands at 26 k-points) to 2.1 min (64 k-points, bands at 42 k-points) on 16 vCPUs, summing to 3.6 min.", "r²SCAN+U+SOC single point with band energies (36 atoms, 18 k-points, bands at 12 k-points): 9.3 min on 16 vCPUs (Intel Xeon).", "Together these used 5.9 vCPU-hours."]}}